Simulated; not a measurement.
{"formula": "CdI2", "space_group": "P-3m1", "property": "refractive index and optical absorption", "method": {"name": "r²SCAN+rVV10 by independent particles, moved to HSE06's gap, without excitons, local fields, phonons or spin–orbit coupling", "program": "dft", "known_error": "In our tests on 54 crystals with direct gaps over 1.2 eV, it missed the refractive index measured below the gap by 3% on average, while Abbe numbers were about a quarter too high, and absorption near the edge was often only half the measured."}, "notes": ["Local fields would lower the index and the absorption most for light polarised perpendicular to its layers. In our tests on four layered semiconductors, that index less the one within the layers was 0.2 to 0.6 too high, so a large birefringence may be half the real one, and a small one many times too small or of the wrong sign. If p, d or f levels of I form a band edge, spin–orbit coupling mixes them, which can brighten a weak or forbidden transition, though not one that parity forbids.", "The onsets share the error of HSE06's gap. In our tests on 31 oxides and halides of Zn, Cd, Ga, In, Ge, Sn or Sb, HSE06's gap was nearly always narrower than the measured one, by 0.55 eV on average.", "The remaining notes are on the crystal's structure and ground state.", "The gap of a halide in r²SCAN+rVV10 is typically 25 to 35% too narrow, by our tests.", "With spin–orbit coupling a gap in r²SCAN+rVV10 is usually too narrow, so it needn't be nearer the real one than the gap without."], "caution": "Some of these results are doubtful; see the notes after them.", "values": {"refractive_index_at_long_wavelengths": 2.23, "electronic_permittivity": 4.99, "refractive_index_at_589_nm": 2.34, "refractive_index_at_589_nm_by_polarisation": {"across c": 2.35, "along c": 2.32}, "birefringence_at_long_wavelengths": 0.028, "birefringence_at_589_nm": 0.028, "abbe_number": 16, "onset_of_direct_absorption_at_1_per_μm_eV": 3.65, "onset_above_band_gap_eV": 0.46, "onset_of_direct_absorption_at_10_per_μm_eV": 3.97, "direct_absorption_at_589_nm_per_μm": 0, "efficiency_of_an_ideal_solar_cell_0.5_μm_thick_by_direct_absorption_percent": 0.7}, "measured": ["Measured on CdI2 (phase not stated): electronic permittivity 4.6 (in the basal plane, infrared reflectivity).", "Measured on CdI2 (phase not stated): electronic permittivity 4.3 (along c, infrared reflectivity).", "Measured on CdI2 (phase not stated): refractive index 2.7 (at 600 nm).", "Measured on CdI2 (phase not stated): size of the birefringence 0.3 (single crystal, at 400 nm, approximate, uniaxial negative, near absorption threshold).", "Measured on CdI2 (phase not stated): size of the birefringence 0.2 (single crystal, at 650 nm, approximate, uniaxial negative)."], "structure": {"cell": {"a": 4.246, "c": 27.575}, "sites": [["Cd", "1a", 0, 0, 0], ["Cd", "1b", 0, 0, 0.5], ["Cd", "2d", "1/3", "2/3", 0.25], ["I", "2c", 0, 0, 0.1876], ["I", "2d", "1/3", "2/3", 0.4376], ["I", "2d", "1/3", "2/3", 0.6877], ["I", "2d", "1/3", "2/3", 0.9376]], "relaxed_in": "r²SCAN+rVV10", "starting_structure": "a calculated one from the Materials Project"}, "ground_state": {"method": "r²SCAN+rVV10", "program": "dft", "energy_above_hull_meV_per_atom": 0, "magnetic_order": "none"}, "notes_on_the_results": {"notes": ["Every transition is moved up by 0.55 eV, which makes the least direct gap 3.35 eV, as in HSE06. The band gap in HSE06 is 3.19 eV, and without phonons nothing is absorbed between the two.", "The transition across r²SCAN+rVV10's least direct gap, at M, is forbidden or nearly so: its Kane energy 2|p|²/m is under 0.01 eV. The first transition at that point whose mean Kane energy is 1 eV or more lies 0.34 eV higher.", "Direct absorption that is under 1 per μm, but can still matter in a thick piece, begins at the least direct gap of 3.35 eV.", "The polarisations' onsets lie close together: their spread, from where one reaches 1 per μm to where all do, is 0.02 eV.", "Up to 10 eV, the mean ε₂, smoothed by 0.1 eV, has peaks of 9.0 at 5.2 eV, 9.3 at 6.7 eV and 7.1 at 7.9 eV.", "Sunlight (AM1.5G) offers 1.1 mA/cm² above the band gap of 3.19 eV, of which a film 500 nm thick on a mirror, with no reflection at its front, absorbs 0.3 by direct transitions. With only the radiative loss of a perfect absorber with that gap, a film's efficiency would be 0.7%.", "Spin–orbit coupling, which is left out, narrows the least direct gap by 0.25 eV, and may move the onsets by as much. A solar cell's efficiency could be far from this one."]}, "run_times": {"this_property": ["HSE06 single point with band energies (12 atoms, 27 k-points, bands at 5 k-points): 81 s on 16 vCPUs (Intel Xeon).", "r²SCAN+rVV10 single point with independent-particle optics (12 atoms, 49 k-points, 182 bands, k·p interpolation between the k-points): 2.2 min on 4 vCPUs (Intel Xeon).", "r²SCAN+rVV10 single point with independent-particle optics (12 atoms, 49 k-points, 1 k-point for the optics, 30 empty bands): 62 s on 4 vCPUs (Intel Xeon).", "Together these used 34 vCPU-minutes."]}}